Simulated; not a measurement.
{"property": "adsorption energy", "adsorbate": "SiMe2(NMe2)2", "adsorbate_name": "bis(dimethylamino)dimethylsilane", "adsorbate_formula": "C6H18N2Si", "surface": "bare β-Ga₂O₃(010)", "series": ["Adsorption of SiMe2(NMe2)2 on bare oxides, changing the oxide", "Adsorption of SiMe2(NMe2)2 on β-Ga₂O₃(010), changing how the surface is ended"], "definition": "The energy of the slab with one adsorbate, less those of the relaxed clean slab and the free adsorbate, so that a negative one means binding. It has no zero-point, thermal or spin–orbit term.", "method": "Plane-wave PAW DFT, with a dipole correction and Gaussian smearing of 0.01 eV, extrapolated to none. r²SCAN+rVV10 relaxed the slabs at a cutoff of 570 eV with the Γ point. rev-vdW-DF2, RPBE-D3, HSE06-D3 and ωB97M-V are self-consistent single points on those structures, at 510 eV (570 for ωB97M-V). D3 is the dftd3 library's, with zero damping for RPBE and Becke–Johnson damping for HSE06. The free adsorbate is in a box, at Γ, relaxed from a conformer that the learned potential OrbMol chose. The DFT code's cutoffs are the middle of a smooth edge, and its single points have its search for lower electronic states. The slab's runs have no spin, and that with the adsorbate was tested for a magnetic state.", "slab": "The slab was cut from the bulk crystal, with 6 planes, of which the lowest 2 are held. Its back is bare and relaxed. Its cell has 48 Ga and 72 O, and one adsorbate on one side, which is 0.73 per nm².", "search": "The learned potential PET-MAD with D3 and another learned potential proposed poses from 240 starts and 48 further moves. DFT took a few steps in 13 trials, and went on to relax 5. The search was for the whole molecule, and didn't look for its reactions, whose products may lie much lower. Starts were put in contact, so a barrier may lie between the gas and a structure here.", "known_errors": "Against 25 measured energies of small molecules on bare MgO, TiO₂ and ZnO, r²SCAN+rVV10 passed our check. It missed them by 0.12 eV on average (20% of their mean), always binding too strongly, and changes between like cases by 0.08 eV (23%). The other methods' errors in the energies were 9% in rev-vdW-DF2, 17% in RPBE-D3, 24% in HSE06-D3 and 19% in ωB97M-V. None of those adsorbates had Si, so this case counts as unchecked. In 76 adsorptions of molecules on silicon and, less often, its oxide and nitride, mostly weak ones, the mean differences from our values corrected to CCSD(T) were 8% (0.05 eV) for r²SCAN+rVV10, 10% for rev-vdW-DF2, 12% for ωB97M-V, 15% for RPBE-D3 and 17% for HSE06-D3. In 70 random cases, two searches that were at least as thorough as this one differed by over 0.05 eV in five (by up to 1.2 eV, or about 50%), and in a sixth only one of them found a minimum with the molecule whole. So a lower structure is missed in a few per cent or more. In 25 cases, 1.3 to 2 times the area moved the energy by 0.02 eV on average (1%), and 0.19 at most. In 27 cases on nine crystalline faces, a slab half as thick again moved it by 0.01 eV on average (1%) and 0.08 at most, but on rutile TiO₂(110) the thickness moved it by up to 0.3 eV (12%).", "notes": ["The energies here count from a higher, metastable form."], "adsorption_energy_eV": {"r²SCAN+rVV10": -2.73, "rev-vdW-DF2": -2.29, "RPBE-D3": -2.12, "HSE06-D3": -2.64, "ωB97M-V": -2.8}, "agreement": "The 5 functionals agree on the sign. They span 0.68 eV, or 25% of r²SCAN+rVV10's value.", "lower_product_from_another_start": {"about": "So in r²SCAN+rVV10 the whole adsorbate is at best metastable. The barrier to this wasn't calculated and may be high, and other products may lie lower.", "binding": "It is split into C4H12NSi (bonded to the surface's Ga and O) and C2H6N (bonded to the surface's Ga). Within the adsorbate 1 Si–N bond opened.", "energy_from_the_same_zero_eV": {"r²SCAN+rVV10": -4.16, "rev-vdW-DF2": -3.64, "RPBE-D3": -3.45, "HSE06-D3": -4.14, "ωB97M-V": -4.28}}, "log10_of_the_desorption_rate_per_s": {"about": "Only an estimate, which takes the binding energy for the barrier. Its prefactor of 1e16 per second is assumed, and could be off by two or three powers of ten. Each 0.1 eV of error in the energy is about another, and r²SCAN+rVV10 mostly binds too strongly, so the true rate is probably higher, and may lie outside the range. A reaction may come first.", "150 °C": {"r²SCAN+rVV10": -17, "range_over_the_functionals": [-17, -9]}, "300 °C": {"r²SCAN+rVV10": -8, "range_over_the_functionals": [-9, -3]}}, "in_r²SCAN+rVV10": {"geometry": {"about": "A bond here is a distance within 0.4 Å of the sum of two covalent radii, or 0.3 Å with H.", "binding": "2 of its N are each bonded to 1 Ga of the surface.", "bonds_to_the_surface": {"adsorbate N (which had bonds to 2 C and 1 Si) to surface Ga (which had bonds to 3 O)": {"ang": [2.09, 2.09], "bond_index_ICOBI": [0.47, 0.46]}}, "height_of_its_lowest_N_over_the_outermost_O_ang": 1.93, "its_most_changed_bonds_free_and_adsorbed_ang": {"Si–N": [[1.724, 1.835], [1.724, 1.833]], "C–N": [[1.445, 1.502], [1.445, 1.5], [1.448, 1.499], [1.448, 1.487]], "Si–C": [[1.871, 1.847], [1.871, 1.875]]}, "largest_move_in_the_slab_but_for_H_ang": {"Ga": 0.41}, "shortest_distance_to_its_periodic_images_ang": 4.91}, "parts_of_the_energy_eV": {"straining_the_slab": 0.85, "straining_the_adsorbate": 0.94, "between_its_periodic_images_without_the_slab": 0.0, "joining_the_two_in_those_shapes": -4.52}, "rVV10's_term_within_the_whole_eV": -0.72, "bader_charges_e": {"net_on_the_adsorbate's_atoms": 0.29, "at_its_closest_bonds_before_and_after": {"adsorbate N (which had bonds to 2 C and 1 Si)": [-1.53, -1.46], "surface Ga (which had bonds to 3 O)": [1.85, 1.88]}}, "dipole_of_the_free_adsorbate_debye": 0.06, "shift_of_the_vacuum_level_on_adsorption_eV": -1.77, "other_relaxed_structures": [{"binding": "2 of its N are each bonded to 1 Ga of the surface.", "closest_bonds": ["adsorbate N (which had bonds to 2 C and 1 Si) to surface Ga (which had bonds to 3 O), 2.06 Å", "adsorbate N (which had bonds to 2 C and 1 Si) to surface Ga (which had bonds to 4 O), 2.21 Å"], "energy_from_the_same_zero_eV": -2.58}, {"binding": "Its Si is bonded to 1 O of the surface; 2 of its N are each bonded to 1 Ga of the surface. Within the slab 1 Ga–O bond formed.", "closest_bonds": ["adsorbate Si (which had bonds to 2 C and 2 N) to surface O (which had bonds to 2 Ga), 1.72 Å", "adsorbate N (which had bonds to 2 C and 1 Si) to surface Ga (which had bonds to 4 O), 1.93 Å"], "energy_from_the_same_zero_eV": -2.24}], "structure": {"about": "In Å, from the slab's nearest atom, with z along the outward normal.", "cell_ang": [[11.595, 0.0, 0.0], [-2.913, 11.854, 0.0], [0.0, 0.0, 29.0]], "adsorbate": ["Si -1.02 1.83 2.75", "C -1.23 1.26 4.52", "H -0.25 1.23 5.00", "H -1.82 1.99 5.07", "H -1.69 0.28 4.66", "C -0.30 3.53 2.86", "H -0.99 4.18 3.40", "H -0.09 3.95 1.89", "H 0.62 3.49 3.45", "C -3.45 0.56 2.32", "N -2.71 1.82 2.04", "C -3.46 2.94 2.69", "H -4.47 0.68 1.94", "H -2.98 -0.26 1.79", "H -3.51 0.38 3.39", "H -3.00 3.90 2.44", "H -3.46 2.82 3.78", "H -4.48 2.94 2.32", "C 0.01 -0.72 2.64", "N 0.14 0.63 1.99", "C 1.54 1.10 2.22", "H -0.98 -1.13 2.47", "H 0.22 -0.65 3.71", "H 0.75 -1.38 2.20", "H 1.65 2.09 1.80", "H 2.23 0.39 1.76", "H 1.76 1.14 3.30"], "nearest_atoms_of_the_slab": ["Ga 0.00 0.00 0.00", "Ga -2.76 2.34 0.01", "O 1.52 3.54 0.15", "O -1.16 3.10 0.06", "O -1.57 -0.81 0.08", "O -4.26 -1.23 0.10", "O 1.50 -1.09 -0.04", "O -4.26 3.40 -0.04", "Ga 3.05 2.76 -0.38", "O 4.15 -0.79 0.08", "Ga -5.80 -0.44 -0.38", "Ga 1.43 -2.92 -0.38", "Ga 1.56 5.33 -0.33", "Ga -2.65 -0.76 -1.40", "O -6.90 3.10 0.08", "Ga -4.20 5.23 -0.38", "Ga 3.00 -0.67 -1.39", "O 2.84 1.30 -1.48", "Ga -0.11 3.06 -1.44", "O 0.16 1.14 -1.45", "O -2.91 1.17 -1.42", "O -5.60 1.01 -1.49", "O 0.15 5.04 -1.60", "Ga -4.31 -3.04 -0.34"]}}, "orbital_levels_from_the_vacuum_eV": {"about": "A thin slab's edges differ from a thick crystal's, and may be those of either face. An empty level within 1.2 eV of the vacuum is left out.", "r²SCAN+rVV10": {"clean_slab_over_the_whole_zone": {"highest_filled": -6.41, "lowest_empty": -4.49}, "free_adsorbate": {"highest_filled": -4.92}, "with_the_adsorbate_on_the_mesh": {"highest_filled": -4.65, "lowest_empty": -2.67, "shares_of_those_on_the_adsorbate": [0.0, 0.03]}}, "HSE06": {"clean_slab_over_the_whole_zone": {"highest_filled": -7.19, "lowest_empty": -4.08}, "free_adsorbate": {"highest_filled": -5.62}, "with_the_adsorbate_on_the_mesh": {"highest_filled": -5.45, "lowest_empty": -2.28, "shares_of_those_on_the_adsorbate": [0.0, 0.03]}}}, "runs_below": "They are those on the slab with its adsorbate, and any that ran out of memory. The references' had like inputs, and are left out with their warnings. The first steps were stopped after six on purpose, which the DFT code can call a failure.", "run_times": ["relaxations with a learned potential, and not DFT (147 atoms): 67 s on one shared H100.", "search for poses with the learned potential PET-MAD-S 1.6.0 and D3 (147 atoms): 1,351 s on 16 vCPUs (Intel Xeon).", "r²SCAN+rVV10 first steps from several poses in the DFT code, 4 runs (147 atoms): 274 to 1,444 s each on 8 vCPUs (AMD EPYC, Intel Xeon).", "r²SCAN+rVV10 relaxation, 5 runs (147 atoms): 78 to 568 s each on 8 vCPUs (AMD EPYC, Intel Xeon).", "r²SCAN+rVV10 single point, 4 runs (147 atoms): 186 to 249 s each on 8 vCPUs (AMD EPYC, Intel Xeon).", "rev-vdW-DF2 and RPBE single points, 2 runs (147 atoms): 66 s each on 8 vCPUs (AMD EPYC).", "HSE06 single point, 2 runs (147 atoms): 1,065 to 1,547 s each on 8 vCPUs (Intel Xeon).", "run in the DFT code that needed more memory, 2 runs: 869 to 1,273 s each on 8 vCPUs (AMD EPYC, Intel Xeon).", "ωB97M-V single point, 2 runs (147 atoms): 915 to 1,566 s each on 16 vCPUs (Intel Xeon)."]}